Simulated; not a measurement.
{"formula": "Ba6Ag2Al", "space_group": "Immm", "property": "a calculation that gave no result", "of": {"calculation": "the spins' linear response", "settings": {"transition": "Curie", "functional": "r2SCAN"}}, "method": {"name": "the spins' linear response, for the crystal as relaxed in r²SCAN", "program": "dft"}, "notes": ["The remaining notes are on the crystal's structure and ground state.", "r²SCAN can give a metal moments that are too large, or that the real one lacks, and can choose the wrong order."], "structure": {"cell": {"a": 11.037, "b": 11.853, "c": 12.053}, "sites": [["Ba", "8l", 0, 0.323, 0.2466], ["Ba", "8m", 0.1899, 0, 0.1598], ["Ba", "8n", 0.2745, 0.3305, 0], ["Ag", "4g", 0, 0.1807, 0], ["Ag", "4i", 0, 0, 0.3823], ["Al", "2b", 0, 0.5, 0.5], ["Al", "2d", 0.5, 0, 0.5]], "relaxed_in": "r²SCAN", "starting_structure": "a guess, made by putting other elements into a known structure and scaling its cell"}, "ground_state": {"method": "r²SCAN", "program": "dft", "energy_above_hull_meV_per_atom": 23, "magnetic_order": "ferromagnetic"}, "notes_on_the_results": {"notes": ["The calculation in r²SCAN gave no ordering temperature. The response couldn't be completed, as happens where a moment dies on the finer mesh or the state is unstable, so there are no values.", "The remaining notes are on the crystal's structure and ground state.", "Another structure of this formula, one from Alexandria in space group Fmmm, lies 8 meV per atom below the crystal."]}, "run_times": {"this_calculation": ["r²SCAN single point (18 atoms, 3×3×3 k-mesh, spin-polarised, light settings): 74 s on 4 vCPUs (Intel Xeon).", "r²SCAN single point with exchange couplings, stopped by an error (18 atoms, 108 k-points, spin-polarised): 5.9 min on 16 vCPUs (Intel Xeon).", "Together these used 99 vCPU-minutes."]}}